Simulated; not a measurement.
{"formula": "Pd3GaO6", "space_group": "Cmmm", "property": "orbital make-up of the electronic states", "method": {"name": "r²SCAN, with Löwdin's projections of the states", "program": "our DFT code", "known_error": "In our tests on 61 crystals, our DFT code and VASP agreed within 0.05 eV on a centre and 1 point on a share nine times in ten, but another choice of orbitals often changes a share by 10 to 60% of itself, and typically moves a centre by 0.1 eV, or by 0.3 for an early metal's d and 0.7 for a metal's p."}, "notes": ["Our DFT code projects the states on free atoms' orbitals, made orthogonal by Löwdin's method, and our own script averages over energy, so counts and shares are approximate.", "A shell's centre is the mean energy of the middle 80% of its filled states, over all its element's atoms, and its marks are the means around their 10% and 90% points. Its count includes its share of the bonds, so a formally empty shell has one too.", "What a shell has below the lowest energy that is counted, as in the 2s bands of N, O and F, is left out, so its count can be short.", "Energies are from the Fermi level, and states are counted down to −12 eV, or −17 for Ga 4s. A shell may have gaps between its marks, so its centre is a mean and needn't be a level. Weight in a distant band can pull a mark far out, and the centre too.", "Densities of states are of both spins, and are converged to about 5%, except beside narrow peaks and in dips. Those at the Fermi level are averaged over about 0.1 eV, so beside a steep edge they take in its tail.", "The rest of the states lies in shells that aren't named, such as most elements' outer s, or in no orbital, as between the atoms. Most metals' empty p shells aren't projected on, so their neighbours' counts and shares take in part of that weight.", "The remaining notes are on the crystal's structure and ground state.", "Without a U, r²SCAN can turn an insulating oxide or halide with moments into a metal.", "r²SCAN can give a metal moments that are too large, or that the real one lacks, and can choose the wrong order."], "structure": {"cell": {"a": 7.238, "b": 9.895, "c": 3.088}, "sites": [["Pd", "2a", 0, 0, 0], ["Pd", "4f", 0.25, 0.25, 0.5], ["Ga", "2b", 0.5, 0, 0], ["O", "4j", 0, 0.3677, 0.5], ["O", "8p", 0.2093, 0.1246, 0]], "relaxed_in": "r²SCAN", "starting_structure": "a calculated one from the Alexandria database"}, "values": {"filled_shells": {"Pd 4d": {"electrons_per_atom": 8.2, "centre_eV": -3.91, "lower_mark_eV": -7.4, "upper_mark_eV": -1.6}, "Ga 4s": {"electrons_per_atom": 0.6, "centre_eV": -6.88, "lower_mark_eV": -8.4, "upper_mark_eV": -3.0}, "Ga 4p": {"electrons_per_atom": 0.7, "centre_eV": -5.12, "lower_mark_eV": -7.6, "upper_mark_eV": -1.7}, "O 2p": {"electrons_per_atom": 4.8, "centre_eV": -4.95, "lower_mark_eV": -7.7, "upper_mark_eV": -2.0}}, "states_at_the_fermi_level_per_eV_per_atom": 0.32, "mean_states_per_eV_per_atom_in_ranges_from_the_fermi_level": {"−1.5 to 0 eV": 0.19, "−0.3 to 0 eV": 0.29, "0 to 0.3 eV": 0.22, "0 to 1.5 eV": 0.4}, "shares_at_the_fermi_level_percent": {"Pd 4d": 47, "O 2p": 42, "Ga 4p": 3, "the rest": 8}, "states_at_the_fermi_level_per_eV_per_atom_of_its_element": {"Pd 4d": 0.51, "Ga 4s": 0.002, "Ga 4p": 0.082, "O 2p": 0.23}}, "ground_state": {"method": "r²SCAN", "program": "our DFT code", "energy_above_hull_meV_per_atom": 77, "magnetic_order": "antiferromagnetic"}, "notes_on_the_results": {"notes": ["Within 1.5 eV of the Fermi level the density of states, per eV and atom and averaged over about 0.1 eV, is highest (0.80) at +0.55 eV. It stays above half of that from +0.33 to +0.97 eV. Within 1.5 eV of the Fermi level it is lowest (0.057) at −1.00 eV."]}, "run_times": {"this_property": ["Our DFT code, r²SCAN single point with density of states (20 atoms, 240 k-points, 1,323-point k-mesh for the density of states, spin-polarised): 91 s on 16 vCPUs (AMD EPYC)."]}}